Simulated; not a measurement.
{"material": "Ir(111) on ZrO₂(110) (polar orthorhombic hafnia structure)", "family": "metal films on oxides and halides", "design": {"metal": "Ir(111)", "substrate": "o-ZrO2(110)"}, "interface": "Ir(111) on ZrO₂(110) (polar orthorhombic hafnia structure)", "metal_structure": "fcc", "model": "A clean film on a clean face, at 0 K. It is strained to a common cell with at least six of its atoms to a layer, and never to a smaller one or a multiple of that, even where the two lattices match, so it usually meets the face at many different sites. The work of adhesion is the work to part them, or twice the metal's surface energy if that is less. The contact angle follows from it by the Young–Dupré equation.", "method": "r²SCAN+rVV10 with PAW at 450 eV, in the DFT code. The learned potential PET-MAD searched for the face's reconstruction and the film's placing, and DFT relaxed the lowest that it found, with the ceramic's lower half held and the film's outer layers rigid. There is no dipole correction. Each material's crystal and surface energy, and an insulator's band edges, were calculated once beforehand, and aren't among this design's timed runs.", "check_against_measurements": {"summary": "The work of adhesion was compared with published wetting, mostly read at second hand (Harding 1970, Ogino 1973, Li 1992, Gladkikh 2015, and others). Nearly all is of liquid drops, whose works were divided by 0.78, the median ratio of the liquids' measured tensions to the calculated surface energies. On 46 pairs, changes were 0.73 J/m² off, against 0.84 for predicting none, but changes of substrate alone were no better than predicting none, and Fe, Co and Ni on silica came out about 1 J/m² too low. So the least change is supported only for a change of metal. A single contact angle, fitted to all pairs, does better, at 0.60. Pairs that reacted in the laboratory were left out, though some are allowed here, such as Ti on MgO. The angle was not scored, and the height and the barrier are unchecked. Three pairs that were found later, on Y₂O₃ and BaTiO₃, were missed by 0.4 to 0.6 J/m², and leave those figures nearly as they are. Only 16 of the listed crystals were compared, so the rest are unchecked, as are films of Sb, Bi and compounds.", "properties": {"work of adhesion": {"bar": "missed, with an error in a change of 0.73 J/m² where at most 0.45 was allowed, and 73% of signs right where 80% were needed", "least_change_taken_as_resolved": "0.8 J/m²"}}, "failed": {"a work of adhesion's change between two substrates": "an error in a change of 0.68 J/m², against a bar of 0.45 and 0.60 for predicting no change"}}, "known_limit": "The work to part is the strained film's, while the metal's surface energy is the unstrained one. The contact angle, the cap on the work of adhesion and any interface energy therefore mix the two, and may be biased where the strain changes the film's area by over 5%, as it does in this cell. The size of that bias wasn't calculated.", "work_of_adhesion_J_per_m2": 1.87, "work_to_part_J_per_m2": 1.87, "work_to_part_before_sides_relax_J_per_m2": 2.54, "work_to_part_by_PET_MAD_J_per_m2": 1.32, "contact_angle_degrees": 111, "metal_surface_energy_J_per_m2": 2.91, "ceramic_surface_energy_mean_of_both_faces_J_per_m2": 1.87, "first_layer_above_highest_ceramic_atom_angstrom": 2.08, "first_layer_to_nearest_ceramic_atom": {"Ir–O": {"least_angstrom": 2.06, "mean_angstrom": 2.61}, "Ir–Zr": {"least_angstrom": 2.64, "mean_angstrom": 3.06}}, "in_the_top_angstrom_of_a_cell_of_the_bare_face": "4 O and 2 Zr", "area_angstrom2": 74.3, "film_principal_strains": [0.0596, 0.0014], "angle_as_laid_between_film_shortest_in_plane_bond_and_face_shortest_repeat_degrees": 13.5, "k_mesh": [4, 3, 1], "electron_barrier_with_HSE06_edges_eV": 2.63, "ceramic_HSE06_gap_on_its_mesh_eV": 5.52, "barrier_range_over_the_middle_atoms_eV": 0.41, "barrier_definition": "The bulk's HSE06 conduction edge, lined up on the electrostatic potential at the slab's middle atoms, less the slab's r²SCAN+rVV10 Fermi level. The range is the span of those atoms' line-ups. That span is between single sites of a thin, relaxed slab, and isn't the mean's error. In 173 test designs the innermost atoms alone moved the mean by at most about 0.25 eV.", "bulk_HSE06_and_r2SCAN_edges_seconds_on_16_CPUs": 137, "crystals": ["ZrO₂ is indexed in Pca21, with a = 5.271 Å, b = 5.061 Å, c = 5.084 Å, as DFT relaxed it. It started from the Materials Project's entry mp-556605, which PET-MAD relaxed first."], "structure_relaxed_by_PET_MAD": {"cell_angstrom": [[-7.308, 0.0, 0.0], [0.0, -10.169, 0.0], [0.0, 0.0, 29.159]], "elements": ["O", "O", "O", "O", "O", "O", "Zr", "Zr", "Zr", "Zr", "O", "O", "O", "O", "Zr", "Zr", "Zr", "Zr", "O", "O", "O", "O", "O", "O", "O", "O", "O", "O", "O", "O", "Zr", "Zr", "Zr", "Zr", "O", "O", "O", "O", "Zr", "Zr", "Zr", "Zr", "O", "O", "O", "O", "O", "O", "O", "O", "O", "O", "O", "O", "Zr", "Zr", "Zr", "Zr", "O", "O", "O", "O", "Zr", "Zr", "Zr", "Zr", "O", "O", "O", "O", "O", "O", "Ir", "Ir", "Ir", "Ir", "Ir", "Ir", "Ir", "Ir", "Ir", "Ir", "Ir", "Ir", "Ir", "Ir", "Ir", "Ir", "Ir", "Ir", "Ir", "Ir", "Ir", "Ir", "Ir", "Ir", "Ir", "Ir", "Ir", "Ir", "Ir", "Ir", "Ir", "Ir", "Ir", "Ir", "Ir", "Ir", "Ir", "Ir", "Ir", "Ir", "Ir", "Ir", "Ir", "Ir"], "positions_angstrom": [[-2.486, -3.877, 5.5], [-2.486, -8.962, 5.5], [-6.895, -1.652, 5.522], [-6.895, -6.737, 5.522], [-2.376, -1.245, 5.686], [-2.376, -6.33, 5.686], [-4.077, -5.068, 5.941], [-4.077, -10.152, 5.941], [-0.707, -5.159, 5.969], [-0.707, -0.075, 5.969], [-5.995, -4.239, 6.035], [-5.995, -9.323, 6.035], [-4.48, -1.805, 6.818], [-4.48, -6.889, 6.818], [-2.503, -2.55, 7.251], [-2.503, -7.635, 7.251], [-6.332, -2.519, 7.267], [-6.332, -7.603, 7.267], [-0.806, -3.813, 7.598], [-0.806, -8.898, 7.598], [-3.681, -4.342, 7.717], [-3.681, -9.427, 7.717], [-0.748, -1.252, 7.718], [-0.748, -6.336, 7.718], [-5.965, -3.821, 9.092], [-5.965, -8.905, 9.092], [-3.103, -1.83, 9.13], [-3.103, -6.914, 9.13], [-5.863, -1.271, 9.201], [-5.863, -6.356, 9.201], [-0.378, -5.062, 9.422], [-0.378, -10.147, 9.422], [-4.197, -5.102, 9.591], [-4.197, -0.018, 9.591], [-2.206, -4.374, 10.001], [-2.206, -9.458, 10.001], [-0.702, -1.833, 10.454], [-0.687, -6.911, 10.48], [-6.045, -2.542, 10.899], [-6.024, -7.632, 10.901], [-2.519, -2.542, 11.046], [-2.497, -7.624, 11.055], [-4.375, -3.824, 11.255], [-4.346, -8.908, 11.279], [-7.136, -4.349, 11.336], [-7.103, -9.458, 11.346], [-4.252, -1.28, 11.372], [-4.215, -6.371, 11.361], [-2.256, -3.821, 12.792], [-2.14, -8.891, 12.772], [-6.641, -1.802, 12.77], [-6.54, -6.905, 12.766], [-2.073, -1.28, 12.848], [-2.019, -6.362, 12.918], [-3.906, -5.111, 13.084], [-3.855, -10.173, 13.074], [-0.377, -5.102, 13.176], [-0.388, -0.002, 13.193], [-5.731, -4.347, 13.639], [-5.68, -9.522, 13.706], [-4.237, -1.799, 14.177], [-4.139, -6.96, 14.131], [-2.291, -2.59, 14.566], [-2.198, -7.65, 14.626], [-6.095, -2.591, 14.607], [-5.984, -7.676, 14.637], [-0.639, -3.813, 14.796], [-0.472, -8.833, 14.865], [-3.433, -4.414, 15.016], [-3.092, -9.495, 14.987], [-0.537, -1.321, 14.99], [-0.183, -6.296, 15.029], [-7.48, -8.714, 17.054], [-12.053, -7.666, 17.183], [-9.455, -6.748, 17.202], [-8.047, -11.385, 17.076], [-5.421, -10.477, 17.183], [-10.182, -9.591, 17.055], [-8.654, -14.127, 17.147], [-5.99, -13.172, 17.246], [-10.739, -12.285, 17.176], [-6.848, -16.108, 17.039], [-11.31, -14.985, 17.002], [-9.005, -8.339, 19.288], [-6.36, -7.421, 19.259], [-10.967, -6.405, 19.302], [-9.62, -11.049, 19.255], [-6.997, -10.15, 19.281], [-11.62, -9.227, 19.314], [-10.275, -13.851, 19.275], [-7.641, -12.92, 19.314], [-12.299, -11.981, 19.375], [-8.295, -15.703, 19.324], [-5.684, -14.889, 19.216], [-10.551, -8.014, 21.445], [-7.893, -7.09, 21.445], [-5.236, -6.165, 21.445], [-11.215, -10.787, 21.445], [-8.558, -9.863, 21.445], [-5.9, -8.939, 21.445], [-11.879, -13.561, 21.445], [-9.222, -12.636, 21.445], [-6.565, -11.712, 21.445], [-9.886, -15.41, 21.445], [-7.229, -14.485, 21.445], [-7.45, -8.63, 23.658], [-12.101, -7.706, 23.658], [-9.443, -6.782, 23.658], [-8.115, -11.404, 23.658], [-5.457, -10.479, 23.658], [-10.108, -9.555, 23.658], [-8.779, -14.177, 23.658], [-6.122, -13.252, 23.658], [-10.772, -12.328, 23.658], [-6.786, -16.026, 23.658], [-11.436, -15.101, 23.658]]}, "structure_relaxed_by_DFT": {"cell_angstrom": [[-7.308, 0.0, 0.0], [0.0, -10.169, 0.0], [0.0, 0.0, 29.159]], "elements": ["O", "O", "O", "O", "O", "O", "Zr", "Zr", "Zr", "Zr", "O", "O", "O", "O", "Zr", "Zr", "Zr", "Zr", "O", "O", "O", "O", "O", "O", "O", "O", "O", "O", "O", "O", "Zr", "Zr", "Zr", "Zr", "O", "O", "O", "O", "Zr", "Zr", "Zr", "Zr", "O", "O", "O", "O", "O", "O", "O", "O", "O", "O", "O", "O", "Zr", "Zr", "Zr", "Zr", "O", "O", "O", "O", "Zr", "Zr", "Zr", "Zr", "O", "O", "O", "O", "O", "O", "Ir", "Ir", "Ir", "Ir", "Ir", "Ir", "Ir", "Ir", "Ir", "Ir", "Ir", "Ir", "Ir", "Ir", "Ir", "Ir", "Ir", "Ir", "Ir", "Ir", "Ir", "Ir", "Ir", "Ir", "Ir", "Ir", "Ir", "Ir", "Ir", "Ir", "Ir", "Ir", "Ir", "Ir", "Ir", "Ir", "Ir", "Ir", "Ir", "Ir", "Ir", "Ir", "Ir", "Ir"], "positions_angstrom": [[-2.486, -3.877, 5.5], [-2.486, -8.962, 5.5], [-6.895, -1.652, 5.522], [-6.895, -6.737, 5.522], [-2.376, -1.245, 5.686], [-2.376, -6.33, 5.686], [-4.077, -5.068, 5.941], [-4.077, -10.152, 5.941], [-0.707, -5.159, 5.969], [-0.707, -0.075, 5.969], [-5.995, -4.239, 6.035], [-5.995, -9.323, 6.035], [-4.48, -1.805, 6.818], [-4.48, -6.889, 6.818], [-2.503, -2.55, 7.251], [-2.503, -7.635, 7.251], [-6.332, -2.519, 7.267], [-6.332, -7.603, 7.267], [-0.806, -3.813, 7.598], [-0.806, -8.898, 7.598], [-3.681, -4.342, 7.717], [-3.681, -9.427, 7.717], [-0.748, -1.252, 7.718], [-0.748, -6.336, 7.718], [-5.965, -3.821, 9.092], [-5.965, -8.905, 9.092], [-3.103, -1.83, 9.13], [-3.103, -6.914, 9.13], [-5.863, -1.271, 9.201], [-5.863, -6.356, 9.201], [-0.378, -5.062, 9.422], [-0.378, -10.147, 9.422], [-4.197, -5.102, 9.591], [-4.197, -0.018, 9.591], [-2.206, -4.374, 10.001], [-2.206, -9.458, 10.001], [-0.704, -1.839, 10.438], [-0.687, -6.918, 10.463], [-6.049, -2.542, 10.897], [-6.025, -7.631, 10.897], [-2.517, -2.54, 11.047], [-2.496, -7.618, 11.054], [-4.379, -3.818, 11.252], [-4.348, -8.902, 11.275], [-7.136, -4.351, 11.332], [-7.096, -9.463, 11.342], [-4.253, -1.275, 11.364], [-4.215, -6.365, 11.35], [-2.253, -3.822, 12.777], [-2.128, -8.891, 12.747], [-6.657, -1.809, 12.758], [-6.54, -6.901, 12.748], [-2.069, -1.28, 12.832], [-2.01, -6.36, 12.899], [-3.912, -5.108, 13.074], [-3.852, -10.17, 13.059], [-0.379, -5.102, 13.179], [-0.391, 0.003, 13.188], [-5.739, -4.349, 13.65], [-5.675, -9.542, 13.716], [-4.245, -1.814, 14.123], [-4.13, -6.99, 14.065], [-2.31, -2.577, 14.554], [-2.201, -7.64, 14.605], [-6.096, -2.58, 14.596], [-5.966, -7.679, 14.624], [-0.68, -3.826, 14.824], [-0.464, -8.824, 14.849], [-3.425, -4.444, 14.986], [-3.048, -9.519, 14.954], [-0.554, -1.315, 14.974], [-0.158, -6.294, 14.998], [-7.464, -8.727, 17.009], [-12.018, -7.676, 17.125], [-9.432, -6.767, 17.156], [-8.011, -11.399, 17.049], [-5.395, -10.494, 17.12], [-10.159, -9.608, 17.007], [-8.601, -14.153, 17.056], [-5.961, -13.183, 17.199], [-10.725, -12.293, 17.122], [-6.832, -16.133, 17.007], [-11.28, -15.001, 16.978], [-8.994, -8.358, 19.218], [-6.336, -7.432, 19.196], [-10.948, -6.406, 19.245], [-9.597, -11.069, 19.201], [-6.978, -10.161, 19.222], [-11.607, -9.246, 19.244], [-10.255, -13.861, 19.21], [-7.636, -12.939, 19.24], [-12.271, -11.971, 19.309], [-8.285, -15.695, 19.248], [-5.683, -14.917, 19.16], [-10.538, -8.03, 21.372], [-7.881, -7.106, 21.372], [-5.224, -6.181, 21.372], [-11.203, -10.803, 21.372], [-8.545, -9.879, 21.372], [-5.888, -8.955, 21.372], [-11.867, -13.577, 21.372], [-9.21, -12.652, 21.372], [-6.552, -11.728, 21.372], [-9.874, -15.426, 21.372], [-7.217, -14.501, 21.372], [-7.438, -8.646, 23.585], [-12.088, -7.722, 23.585], [-9.431, -6.798, 23.585], [-8.102, -11.42, 23.585], [-5.445, -10.495, 23.585], [-10.095, -9.571, 23.585], [-8.767, -14.193, 23.585], [-6.109, -13.268, 23.585], [-10.76, -12.344, 23.585], [-6.774, -16.042, 23.585], [-11.424, -15.117, 23.585]]}, "run_times": ["search of a film's placings with PET-MAD (116 atoms): 126 s on 16 vCPUs (AMD EPYC).", "r²SCAN+rVV10 relaxation of a slab, 5 runs (44 to 116 atoms): 37 to 479 s each on 16 vCPUs (AMD EPYC, Intel Xeon).", "r²SCAN+rVV10 levels of a slab (116 atoms): 112 s on 16 vCPUs (AMD EPYC)."]}